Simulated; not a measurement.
{"property": "adsorption energy", "adsorbate": "SiH3(NMe2)", "adsorbate_name": "(dimethylamino)silane", "adsorbate_formula": "C2H9NSi", "surface": "Mo(110), with half a layer of O in threefold hollows (2×1)", "series": ["Adsorption of the monoaminosilanes on Mo(110), with half a layer of O in threefold hollows (2×1), changing the amino group", "Adsorption of SiH3(NMe2) on metals with adsorbed O, changing the metal, with its usual cover of O", "Adsorption of SiH3(NMe2) on the metals, nitrides and oxides that meet in selective deposition, changing the surface"], "definition": "The energy of the slab with one adsorbate, less those of the relaxed clean slab and the free adsorbate, so that a negative one means binding. It has no zero-point, thermal or spin–orbit term.", "method": "Plane-wave PAW DFT, with a dipole correction and Gaussian smearing of 0.2 eV, extrapolated to none. r²SCAN+rVV10 relaxed the slabs at a cutoff of 570 eV with a Γ-centred 3×3 mesh. rev-vdW-DF2 and vdW-DF2 each relaxed the lowest structure and its references again, with no search of its own (so a looser form may be lower in it) and with the slab scaled to its own lattice, at 510 eV (570 for vdW-DF2). The free adsorbate is in a box, at Γ with 0.01 eV of smearing, relaxed from a conformer that the learned potential OrbMol chose. The DFT code's cutoffs are the middle of a smooth edge, and its single points have its search for lower electronic states. The slab's runs have no spin.", "slab": "The slab was cut from the bulk crystal, with 4 atomic layers. The lowest 2 are held at the bulk's places. Its cell has 64 Mo and 8 O, and one adsorbate on one side, which is 0.89 per nm².", "search": "The learned potential PET-MAD with D3 and another learned potential proposed poses from 240 starts and 48 further moves. DFT took a few steps in 13 trials, and went on to relax 7. The search was for the whole molecule, and didn't look for its reactions, whose products may lie much lower. Starts were put in contact, so a barrier may lie between the gas and a structure here.", "known_errors": "This sort of face wasn't checked against measurements. On others r²SCAN+rVV10 mostly bound small adsorbates too strongly, with mean errors of 23% for atoms, radicals and CO on bare metals, 31% for other molecules there and 41% on bare conducting compounds. Against the RPA on its own structures, on Cu, Ru, Mo and TiN, r²SCAN+rVV10 bound molecules more strongly by 0.42 eV on average (44%, in 38 cases), and atoms and radicals by 0.45 eV (12%, in 17). rev-vdW-DF2 did so by 21% and 13%. In 70 random cases, two searches that were at least as thorough as this one differed by over 0.05 eV in five (by up to 1.2 eV, or about 50%), and in a sixth only one of them found a minimum with the molecule whole. So a lower structure is missed in a few per cent or more. In 25 cases, 1.3 to 2 times the area moved the energy by 0.02 eV on average (1%), and 0.19 at most. On ten metallic faces two more held layers moved CO's and O's energies by 0.06 eV on average (2%), and by 0.13 at most.", "notes": ["The pattern of O is borrowed from W(110)."], "adsorption_energy_eV": {"r²SCAN+rVV10": -1.01, "rev-vdW-DF2": -0.91, "vdW-DF2": -0.69}, "agreement": "The 3 functionals agree on the sign. They span 0.32 eV, or 32% of r²SCAN+rVV10's value.", "lower_product_from_another_start": {"about": "So in r²SCAN+rVV10 the whole adsorbate is at best metastable. The barrier to this wasn't calculated and may be high, and other products may lie lower.", "binding": "It is split into C2H8NSi (bonded to the surface's Mo and O) and H (bonded to the surface's Mo). Within the adsorbate 1 Si–H bond opened.", "energy_from_the_same_zero_eV": {"r²SCAN+rVV10": -2.04, "rev-vdW-DF2": -1.75, "vdW-DF2": -1.37}}, "log10_of_the_desorption_rate_per_s": {"about": "Only an estimate, which takes the binding energy for the barrier. Its prefactor of 1e16 per second is assumed, and could be off by two or three powers of ten. Each 0.1 eV of error in the energy is about another, and r²SCAN+rVV10 mostly binds too strongly, so the true rate is probably higher, and may lie outside the range. A reaction may come first.", "150 °C": {"r²SCAN+rVV10": 4, "range_over_the_functionals": [4, 8]}, "300 °C": {"r²SCAN+rVV10": 7, "range_over_the_functionals": [7, 10]}}, "in_r²SCAN+rVV10": {"geometry": {"about": "A bond here is a distance within 0.4 Å of the sum of two covalent radii, or 0.3 Å with H.", "binding": "1 of its H is bonded to 1 Mo of the surface.", "bonds_to_the_surface": {"adsorbate H (which had bonds to 1 Si) to surface Mo (which had 1 O among its neighbours)": {"ang": [1.89], "bond_index_ICOBI": [0.21]}}, "height_of_its_lowest_Si_over_the_outermost_O_ang": 1.99, "its_most_changed_bonds_free_and_adsorbed_ang": {"Si–H": [[1.483, 1.616], [1.496, 1.47], [1.483, 1.478]], "Si–N": [[1.717, 1.691]]}, "largest_move_in_the_slab_but_for_H_ang": {"Mo": 0.09}, "shortest_distance_to_its_periodic_images_ang": 6.39}, "parts_of_the_energy_eV": {"straining_the_slab": 0.09, "straining_the_adsorbate": 0.24, "between_its_periodic_images_without_the_slab": 0.0, "joining_the_two_in_those_shapes": -1.34}, "rVV10's_term_within_the_whole_eV": -0.43, "bader_charges_e": {"net_on_the_adsorbate's_atoms": 0.12, "at_its_closest_bonds_before_and_after": {"adsorbate H (which had bonds to 1 Si)": [-0.7, -0.67], "surface Mo (which had 1 O among its neighbours)": [0.37, 0.45]}}, "dipole_of_the_free_adsorbate_debye": 1.03, "work_function_clean_and_covered_eV": [5.17, 4.33], "d_band_centre_of_the_clean_site_from_the_fermi_level_eV": {"Mo": -0.37}, "other_relaxed_structures": [{"binding": "Its N is bonded to 1 Mo of the surface.", "closest_bonds": ["adsorbate N (which had bonds to 2 C and 1 Si) to surface Mo (which had 1 O among its neighbours), 2.44 Å"], "energy_from_the_same_zero_eV": -1.0}], "structure": {"about": "In Å, from the slab's nearest atom, with z along the outward normal.", "cell_ang": [[10.891, 0.0, 0.0], [-3.63, 10.268, 0.0], [0.0, 0.0, 29.0]], "adsorbate": ["Si -0.42 -0.07 3.10", "H -0.34 1.34 3.52", "H -0.98 0.16 1.60", "H 0.83 -0.85 3.11", "C -1.64 -2.36 4.03", "N -1.63 -0.91 3.93", "C -2.92 -0.30 4.21", "H -2.39 -2.80 3.37", "H -1.87 -2.66 5.06", "H -0.67 -2.77 3.77", "H -3.68 -0.65 3.51", "H -3.24 -0.55 5.23", "H -2.86 0.79 4.13"], "nearest_atoms_of_the_slab": ["Mo 0.00 0.00 0.00", "Mo -2.62 -0.06 -0.04", "O -3.11 -1.70 1.11", "O 1.49 0.90 1.15", "O 2.35 -1.70 1.12", "O -2.21 -4.26 1.11", "O -4.02 0.87 1.11", "Mo -0.90 2.64 -0.11", "O 0.52 3.44 1.10", "Mo -1.69 -2.64 -0.02", "Mo 0.91 -2.51 -0.07", "Mo 2.85 -0.06 -0.01", "Mo -3.50 2.50 -0.02"]}}, "as_the_other_functionals_relaxed_it": {"rev-vdW-DF2": {"lattice_longer_by_percent": 0.1, "bond_from_its_H_to_Mo_ang": 1.89}, "vdW-DF2": {"lattice_longer_by_percent": 2.7, "bond_from_its_H_to_Mo_ang": 2.01}}, "orbital_levels_from_the_vacuum_eV": {"about": "An empty level within 1.2 eV of the vacuum is left out.", "r²SCAN+rVV10": {"free_adsorbate": {"highest_filled": -5.36}}}, "runs_below": "They are those on the slab with its adsorbate, and any that ran out of memory. The references' had like inputs, and are left out with their warnings. The first steps were stopped after six on purpose, which the DFT code can call a failure.", "run_times": ["relaxations with a learned potential, and not DFT (85 atoms): 30 s on one shared H100.", "search for poses with the learned potential PET-MAD-S 1.6.0 and D3 (85 atoms): 875 s on 16 vCPUs (AMD EPYC).", "r²SCAN+rVV10 first steps from several poses in the DFT code, 4 runs (85 atoms): 1,922 to 4,120 s each on 8 vCPUs (AMD EPYC, Intel Xeon).", "r²SCAN+rVV10 relaxation, 6 runs (85 atoms): 271 to 1,188 s each on 8 vCPUs (AMD EPYC).", "r²SCAN+rVV10 single point, 4 runs (85 atoms): 252 to 518 s each on 16 vCPUs (AMD EPYC, Intel Xeon).", "run in the DFT code that needed more memory, 3 runs: 142 to 353 s each on 8 vCPUs (AMD EPYC).", "rev-vdW-DF2 relaxation, 2 runs (85 atoms): 500 to 584 s each on 8 vCPUs (AMD EPYC).", "rev-vdW-DF2 single point, 2 runs (85 atoms): 79 to 94 s each on 16 vCPUs (AMD EPYC, Intel Xeon).", "vdW-DF2 relaxation, 2 runs (85 atoms): 508 to 1,318 s each on 16 vCPUs (AMD EPYC).", "vdW-DF2 single point, 2 runs (85 atoms): 88 to 116 s each on 16 vCPUs (AMD EPYC)."]}